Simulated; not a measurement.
{"formula": "Mn5Fe5Si2C2", "space_group": "Cmcm", "property": "plasma frequency and Fermi velocity", "method": {"name": "r²SCAN", "program": "The DFT code and BoltzTraP2 26.3.1", "known_error": "In our tests on 28 metals, its plasma frequencies missed the measured ones by 13% in the median and were mostly too high, most of all in the magnets Fe and FeSn, at 1.7 and 2.6 times the measured."}, "notes": ["BoltzTraP2 interpolated the bands from 2110 irreducible k-points. The sums over the Fermi surface are at 300 K, without spin–orbit coupling. The plasma frequency is Drude's, unscreened. All electrons are taken to have one mean free path λ, which isn't calculated. Correlations that make electrons heavier are left out.", "These are the figures of the magnetic order that is given, and can change much with that order.", "The remaining notes are on the crystal's structure and ground state.", "r²SCAN puts the magnetic metals Cr, Fe and Co too low in energy beside many of their compounds, so one that has been made can seem unstable, most of all where that element is among its competing phases.", "r²SCAN can give a metal moments that are too large, or that the real one lacks, and can choose the wrong order.", "r²SCAN's large moments on Mn made several metals' volumes over 5% too large in our tests."], "values": {"plasma_frequency_eV": 2.42, "rms_fermi_velocity_1e5_m_per_s": 2.31, "resistivity_times_mean_free_path_1e-16_ohm_m2": 21.4, "lowest_plasma_frequency_eV": 1.97, "highest_plasma_frequency_eV": 2.83, "resistivity_times_mean_free_path_along_best_axis_1e-16_ohm_m2": 15.7, "resistivity_times_mean_free_path_along_worst_axis_1e-16_ohm_m2": 29.0, "spin_polarisation_of_current_percent": 54}, "structure": {"cell": {"a": 10.175, "b": 8.12, "c": 7.446}, "sites": [["Mn", "4c", 0, 0.0368, 0.25], ["Mn", "16h", 0.1485, 0.1617, 0.5593], ["Fe", "4c", 0, 0.6504, 0.25], ["Fe", "8e", 0.3757, 0, 0], ["Fe", "8g", 0.1202, 0.3217, 0.25], ["Si", "8g", 0.2453, 0.5894, 0.25], ["C", "8f", 0, 0.312, 0.0332]], "relaxed_in": "r²SCAN", "starting_structure": "a calculated one from the Materials Project"}, "ground_state": {"method": "r²SCAN", "program": "dft", "energy_above_hull_meV_per_atom": 38, "magnetic_order": "ferrimagnetic"}, "notes_on_the_results": {"notes": ["The plasma frequency is 2.83 eV along c, 2.37 along a and 1.97 along b, with a root mean square of 2.42.", "The resistivity times λ is 15.7 × 10⁻¹⁶ Ω m² along c, 23.7 along a and 29.0 along b, with a harmonic mean of 21.4.", "The mean plasma frequency is 2.12 eV for the majority spin and 1.16 eV for the minority spin, which add in squares. In these sums the two spins have 0.25 and 0.21 states per eV and atom, with root-mean-square velocities of 2.77 and 1.63 × 10⁵ m/s. With one relaxation time, the current's spin polarisation is 54%, in favour of the majority spin.", "The remaining notes are on the crystal's structure and ground state.", "The crystal's relaxation began in space group Cmc2_1 with 28 atoms in the primitive cell, and ended within 0.03 Å of the higher symmetry of space group Cmcm."]}, "run_times": {"this_property": ["r²SCAN single point with band energies, 27 runs (28 atoms, 300 k-points, spin-polarised): from 66 s to 19 min (both of those: bands at 160 k-points) on 16 vCPUs, summing to 96 min.", "BoltzTraP2, band interpolation and Boltzmann transport, 5 runs (28 atoms): from 4 s (23 bands, 123 irreducible k-points) to 35 s (25 bands, 2,110 irreducible k-points) on 4 vCPUs, summing to 61 s.", "Together these used 26 vCPU-hours."]}}